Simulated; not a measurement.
{"formula": "Ba6AgIn3", "space_group": "P2_1/m", "property": "orbital make-up of the electronic states", "method": {"name": "r²SCAN, with Löwdin's projections of the states", "program": "our DFT code", "known_error": "In our tests on 61 crystals, our DFT code and VASP agreed within 0.05 eV on a centre and 1 point on a share nine times in ten, but another choice of orbitals often changes a share by 10 to 60% of itself, and typically moves a centre by 0.1 eV, or by 0.3 for an early metal's d and 0.7 for a metal's p."}, "notes": ["Our DFT code projects the states on free atoms' orbitals, made orthogonal by Löwdin's method, and our own script averages over energy, so counts and shares are approximate.", "A shell's centre is the mean energy of the middle 80% of its filled states, over all its element's atoms, and its marks are the means around their 10% and 90% points. Its count includes its share of the bonds, so a formally empty shell has one too.", "Energies are from the Fermi level, and states are counted down to −12 eV, or −17 for Ba 5p, In 5s and In 5p. A shell may have gaps between its marks, so its centre is a mean and needn't be a level. Weight in a distant band can pull a mark far out, and the centre too.", "Densities of states are of both spins, and are converged to about 5%, except beside narrow peaks and in dips. Those at the Fermi level are averaged over about 0.1 eV, so beside a steep edge they take in its tail.", "The rest of the states lies in shells that aren't named, such as most elements' outer s, or in no orbital, as between the atoms. Most metals' empty p shells aren't projected on, so their neighbours' counts and shares take in part of that weight.", "The empty d shell of Ba is projected on for the shares, and not for the counts.", "The d shell of Ba is wide enough to take in part of the neighbours' states, so its weight at the Fermi level can be too high.", "These states are calculated without spin–orbit coupling, which would split Ba 5p and In 5p."], "structure": {"cell": {"a": 10.464, "b": 5.911, "c": 14.075, "beta": 112.57}, "sites": [["Ba", "2e", 0.0236, 0.25, 0.4196], ["Ba", "2e", 0.2547, 0.25, 0.9935], ["Ba", "2e", 0.3636, 0.25, 0.3593], ["Ba", "2e", 0.3758, 0.25, 0.6434], ["Ba", "2e", 0.6618, 0.25, 0.1717], ["Ba", "2e", 0.8322, 0.25, 0.8482], ["Ag", "2e", 0.5393, 0.25, 0.9043], ["In", "2e", 0.0618, 0.25, 0.7185], ["In", "2e", 0.7406, 0.25, 0.5321], ["In", "2e", 0.9872, 0.25, 0.147]], "relaxed_in": "r²SCAN", "starting_structure": "a calculated one from the Alexandria database"}, "values": {"filled_shells": {"Ba 5p": {"electrons_per_atom": 6.0, "centre_eV": -14.48, "lower_mark_eV": -14.9, "upper_mark_eV": -14.1}, "Ag 4d": {"electrons_per_atom": 9.9, "centre_eV": -4.85, "lower_mark_eV": -4.9, "upper_mark_eV": -4.7}, "In 5s": {"electrons_per_atom": 1.6, "centre_eV": -5.02, "lower_mark_eV": -6.0, "upper_mark_eV": -3.5}, "In 5p": {"electrons_per_atom": 3.0, "centre_eV": -1.08, "lower_mark_eV": -4.6, "upper_mark_eV": -0.4}}, "states_at_the_fermi_level_per_eV_per_atom": 0.65, "mean_states_per_eV_per_atom_in_ranges_from_the_fermi_level": {"−1.5 to 0 eV": 0.8, "−0.3 to 0 eV": 0.52, "0 to 0.3 eV": 0.77, "0 to 1.5 eV": 1.04}, "shares_at_the_fermi_level_percent": {"Ba 5d": 59, "In 5p": 21, "In 5s": 2, "the rest": 17}, "states_at_the_fermi_level_per_eV_per_atom_of_its_element": {"Ba 5d": 0.64, "Ag 4d": 0.023, "In 5s": 0.039, "In 5p": 0.46}}, "ground_state": {"method": "r²SCAN", "program": "our DFT code", "energy_above_hull_meV_per_atom": 42, "magnetic_order": "none"}, "notes_on_the_results": {"notes": ["Within 1.5 eV of the Fermi level the density of states, per eV and atom and averaged over about 0.1 eV, is highest (1.39) at +1.35 eV. Within 1.5 eV of the Fermi level it is lowest (0.47) at −0.20 eV."]}, "run_times": {"this_property": ["Our DFT code, r²SCAN single point with density of states, 2 runs (20 atoms, 72 k-points, 385-point k-mesh for the density of states): 2.6 to 2.8 min each on 16 vCPUs (Intel Xeon).", "Of these, the runs added for the analysis of the shells (methods run: r²SCAN) used 44 vCPU-minutes.", "Of these, the runs added for the analysis of the Fermi level (methods run: r²SCAN) used 42 vCPU-minutes.", "A calculation may also rest on runs that weren't added for it."]}}